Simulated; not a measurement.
{"formula": "Zr3AlC2", "space_group": "P6_3/mmc", "property": "dilute substitutional solute", "of": {"solute": "Co"}, "method": {"name": "r²SCAN supercell, relaxed in a fixed cell and corrected for its strain", "program": "dft", "known_error": "In pure non-magnetic metals, plain r²SCAN missed 22 measured heats of solution by 0.13 eV on average and up to 0.5, 32 changes of volume by 0.6 Å³ and up to 3.8, with transition metals' the worst, and 18 bindings with a vacancy by 0.07 eV and up to 0.2, and all three heats at saturation were 0.3 to 0.7 eV too high; no compound was checked."}, "notes": ["One atom of Co took the place of one of Al or Zr or C in a supercell of 108 atoms that repeats every 10.0 Å, and the atoms were relaxed in the fixed cell. Each of four unlike sites was calculated.", "An element's sites are numbered in the order in which the structure lists them."], "caution": "Some of these results are doubtful; see the notes after them.", "values": {"replaces": "Al", "heat_of_solution_from_its_element_eV": 1.11, "chemical_potential_of_the_replaced_atom_for_that_heat_from_its_element_eV": -0.73, "heat_of_solution_at_saturation_eV": 1.66, "change_of_volume_Å3_per_solute_atom": -2.6, "solute_moment_μB": 1.7}, "structure": {"cell": {"a": 3.335, "c": 19.938}, "sites": [["Zr", "2a", 0, 0, 0], ["Zr", "4f", "1/3", "2/3", 0.1304], ["Al", "2b", 0, 0, 0.25], ["C", "4f", "1/3", "2/3", 0.5709]], "relaxed_in": "r²SCAN", "starting_structure": "a calculated one from the Open Quantum Materials Database"}, "ground_state": {"method": "r²SCAN", "program": "dft", "energy_above_hull_meV_per_atom": 18, "magnetic_order": "none"}, "notes_on_the_results": {"notes": ["Its heat of solution on Al is 1.11 eV, counted from ferromagnetic fcc Co (space group Fm-3m, lower in r²SCAN than its usual form). That is for the growth of the host that favours the solute most, with a chemical potential, counted from the element at 0 K, of −0.73 eV for Al, in equilibrium with solid Zr₆Al₇ (structure by analogy) and solid ZrAl₂ from the Materials Project. The heat would be 3.07 eV on Zr2, 3.23 eV on C and 5.08 eV on Zr1, in the growth that favours each. At saturation the heat on Al is 1.66 eV, with chemical potentials, counted from the elements at 0 K, of −0.54 eV for Co and −0.73 eV for Al, in equilibrium with solid Zr₆Al₇ (structure by analogy), solid ZrAl₂ from the Materials Project, solid Zr₆C₅ from Alexandria and solid Zr₃CoAl₂C (structure by analogy). That heat depends on how stable solid Zr₆Al₇, solid Zr₆C₅ and solid Zr₃CoAl₂C really are, for which only a predicted structure was used. The higher the heat at saturation, the less dissolves. r²SCAN puts the magnetic metal Co too low in energy beside many of its compounds, so a heat that is counted from it may be some tenths of an eV too high, above all where the solute loses its moment.", "With the Co on Al, relaxing moves the nearest atoms: 6 Zr by 0.03 Å inwards on average; 6 Al by between 0.03 Å inwards and 0.39 Å outwards. The Co ends 1.10 Å off the site, and as nearest neighbours has 2 Al at 2.52 Å and 4 Zr at 2.89 Å. By the cell's stress and the host's bulk modulus, each atom of Co would shrink the crystal by 2.6 Å³, or 16% of a mean atom's volume. The Co has a moment of 1.72 μB. A real solute's may fluctuate or be screened, which this calculation can't show, and its size and heat depend on it. The cell has a net moment of 0.60 μB, along the solute's.", "On Zr2 the Co would change the volume by −9.5 Å³, has a moment of 1.63 μB, and has 3 C at 2.10 Å. On C it would change the volume by +8.7 Å³, has next to no moment, and has 6 Zr at 2.33 to 2.60 Å. On Zr1 it would change the volume by −3.9 Å³, has a moment of 2.25 μB, and has 6 C at 2.43 Å.", "No site between the atoms was calculated. Each cell was relaxed again after the Co had been pushed 0.3 Å off its place, so that no symmetry could hold it. That lowered the cell's energy by 0.22 eV for the lone Co on Al, and the results above are for that form. A lower form may still have been missed. Zero-point motion and the entropy of vibrations are left out."]}, "run_times": {"this_property": ["Choice of a supercell: 2 s on 16 vCPUs (AMD EPYC).", "r²SCAN single point (12 atoms, 972 k-points): 17 s on 4 vCPUs (AMD EPYC).", "r²SCAN single point, 2 runs (12 atoms, 972 k-points): 11 to 12 s each on 4 vCPUs (AMD EPYC).", "r²SCAN single point, 10 runs (108 atoms): from 41 s (18 k-points, spin-polarised) to 15 min (108 k-points, spin-polarised) on 16 vCPUs (AMD EPYC), summing to 42 min.", "r²SCAN relaxation in a fixed cell, 18 runs (108 atoms, 18 k-points): from 46 s (4 steps) to 21 min (spin-polarised, 13 steps) on 16 vCPUs, summing to 65 min.", "Together these used 29 vCPU-hours.", "Its runs, timed or not, include those on the perfect crystal, but not any shared ones behind its elements' energies and its competing phases."]}}